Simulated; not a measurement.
{"formula": "C16H10AgF6N4O2Sb", "space_group": "P-1", "property": "spin–orbit splittings at the band edges", "method": {"name": "r²SCAN with spin–orbit coupling", "program": "dft", "known_error": "In our tests on 11 semiconductors with no atom heavier than tellurium, r²SCAN's split-off energies were typically 5% under the measured ones (in Carrier and Wei, arXiv:cond-mat/0403409), while its gaps are usually too narrow, and its spin splittings have had only one test against measurement (Sakano et al., arXiv:1205.3005)."}, "notes": ["The bands, and so the gap, were made self-consistent with spin–orbit coupling, with no atom moved.", "The crystal has an inversion, which with time reversal keeps every level twofold, so no band's spins are split.", "Coordinates of k are in the reciprocal axes of the conventional cell.", "The remaining notes are on the crystal's structure and ground state.", "r²SCAN+rVV10 puts Cu's and Ag's filled d levels too high, so such a compound's gap is typically 0.6 to 1.1 eV too narrow, and can close."], "caution": "The crystal's structure or ground state is in some doubt; see the notes after the results.", "values": {"r²SCAN_gap_without_the_coupling_eV": 2.92, "r²SCAN_gap_with_the_coupling_eV": 2.87, "valence_top_at": "zone-boundary point k = (0.5, 0, −0.5)", "conduction_bottom_at": "near k = (0.08, 0, 0.17)", "valence_spin_splitting_meV": 0, "valence_spin_splitting_coefficient_α_eV_Å": 0, "conduction_spin_splitting_meV": 0, "conduction_spin_splitting_coefficient_α_eV_Å": 0}, "structure": {"cell": {"a": 8.068, "b": 10.162, "c": 13.116, "alpha": 98.14, "beta": 107.78, "gamma": 108.43}, "sites": [["Ag", "2i", 0.1186, 0.1883, 0.0079], ["Sb", "2i", 0.5112, 0.9128, 0.7264], ["C", "2i", 0.0276, 0.158, 0.6215], ["C", "2i", 0.0319, 0.197, 0.2377], ["C", "2i", 0.0717, 0.4323, 0.205], ["C", "2i", 0.0756, 0.0246, 0.7656], ["C", "2i", 0.077, 0.2858, 0.5904], ["C", "2i", 0.119, 0.6609, 0.1625], ["C", "2i", 0.1119, 0.3516, 0.2797], ["C", "2i", 0.1282, 0.1528, 0.7274], ["C", "2i", 0.1583, 0.5819, 0.2414], ["C", "2i", 0.227, 0.4077, 0.663], ["C", "2i", 0.2325, 0.4202, 0.39], ["C", "2i", 0.28, 0.6516, 0.3517], ["C", "2i", 0.2814, 0.2736, 0.8014], ["C", "2i", 0.3144, 0.5693, 0.4255], ["C", "2i", 0.3298, 0.4002, 0.7682], ["C", "2i", 0.49, 0.5217, 0.8413], ["O", "2i", 0.0048, 0.109, 0.3047], ["O", "2i", 0.3814, 0.7511, 0.9921], ["N", "2i", 0.0237, 0.8756, 0.8647], ["N", "2i", 0.0854, 0.7203, 0.0949], ["N", "2i", 0.094, 0.0188, 0.8668], ["N", "2i", 0.3774, 0.3804, 0.1005], ["H", "2i", 0.0268, 0.6198, 0.8797], ["H", "2i", -0.0057, 0.2894, 0.5093], ["H", "2i", 0.0925, 0.9356, 0.435], ["H", "2i", 0.2642, 0.3561, 0.4469], ["H", "2i", 0.2666, 0.5083, 0.6403], ["H", "2i", 0.3434, 0.7679, 0.3785], ["H", "2i", 0.3385, 0.8114, 1.0325], ["H", "2i", 0.3663, 0.2678, 0.8815], ["H", "2i", 0.4063, 0.6224, 0.5113], ["H", "2i", 0.3874, 0.7883, -0.071], ["F", "2i", 0.3215, 0.8083, 0.7748], ["F", "2i", 0.2988, 0.9872, 0.322], ["F", "2i", 0.3287, 0.8584, 0.5811], ["F", "2i", 0.3125, 0.0364, 0.1263], ["F", "2i", 0.4637, 0.0809, 0.7593], ["F", "2i", 0.4408, 0.256, 0.3082]], "relaxed_in": "r²SCAN+rVV10", "starting_structure": "a measured one from the Crystallography Open Database"}, "ground_state": {"method": "r²SCAN+rVV10", "program": "dft", "energy_above_hull_meV_per_atom": 275, "magnetic_order": "none"}, "notes_on_the_results": {"notes": ["Without the coupling, neither edge is a threefold level that lies clear of the other bands, so no split-off energy is given.", "The remaining notes are on the crystal's structure and ground state.", "The crystal's relaxation moved far from the starting structure.", "Its volume ends 6% smaller than in the measured structure from which it began. The calculation leaves out thermal and zero-point expansion."]}, "run_times": {"this_property": ["r²SCAN single point, 2 runs (80 atoms): 15 s (12 k-points) and 41 s (60 k-points) on 16 vCPUs (AMD EPYC).", "r²SCAN single point with band energies, 2 runs (80 atoms, 12 k-points): 45 s (bands at 53 k-points) and 70 s (bands at 78 k-points) on 16 vCPUs (AMD EPYC).", "r²SCAN+SOC single point with band energies (80 atoms, 12 k-points, with a search for the band edges over many further k-points): 76 s on 16 vCPUs (AMD EPYC).", "Together these used 66 vCPU-minutes."]}}